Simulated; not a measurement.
{"formula": "YCo4Si", "space_group": "Cmmm", "property": "altermagnetism and spin splitting", "method": {"name": "r²SCAN", "program": "dft", "known_error": "Its classing of a given order agreed with a second analysis for all 137 antiferromagnets in our tests, so it is as sure as the calculated order and structure."}, "notes": ["The remaining notes are on the crystal's structure and ground state.", "r²SCAN puts the magnetic metals Cr, Fe and Co too low in energy beside many of their compounds, so one that has been made can seem unstable, most of all where that element is among its competing phases.", "r²SCAN can give a metal moments that are too large, or that the real one lacks, and can choose the wrong order."], "values": {"is_altermagnet": false, "largest_spin_moment_within_a_sphere_μB": 1.85, "best_other_order_less_best_altermagnet_meV_per_magnetic_atom": -179}, "measured": ["Measured on YCo4Si (hexagonal CaCu5-type, P6/mmm): ordered moment 0.56 μB (for Co, 5 K, powder neutron diffraction)."], "structure": {"cell": {"a": 4.906, "b": 8.649, "c": 3.942}, "sites": [["Y", "2a", 0, 0, 0], ["Co", "4f", 0.25, 0.25, 0.5], ["Co", "4i", 0, 0.3222, 0], ["Si", "2c", 0.5, 0, 0.5]], "relaxed_in": "r²SCAN", "starting_structure": "a guess, made by putting other elements into another crystal's structure, and relaxing or resizing it with learned potentials"}, "ground_state": {"method": "r²SCAN", "program": "dft", "energy_above_hull_meV_per_atom": 83, "magnetic_order": "antiferromagnetic"}, "notes_on_the_results": {"notes": ["In the calculated order, spins are parallel out to 2.75 Å, and opposed in all of the Co2–Co2 pairs at 3.08 Å and in none of the Co1–Co1 pairs at 3.94 Å. An element's sites are numbered as they come in the structure. The real crystal's pattern can be another.", "It isn't an altermagnet, since a translation takes one spin's atoms to the other's, which makes the two spins' bands the same at every k-point. Of the orders that were searched, the best altermagnet lies 179 meV per Co higher. That compares the best order of each sort on the structure and k-points of the search's rougher runs, and so leaves out what each gains by relaxing.", "The remaining notes are on the crystal's structure and ground state.", "Against the structure on which the magnetic orders were first compared, the lowest one's relaxation shifts atoms by up to 0.14 Å."]}}